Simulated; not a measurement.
{"formula": "Pb(PF6)2", "space_group": "P-4m2", "property": "spin–orbit splittings at the band edges", "method": {"name": "r²SCAN with spin–orbit coupling", "program": "dft", "known_error": "In our tests on 11 semiconductors with no atom heavier than tellurium, r²SCAN's split-off energies were typically 5% under the measured ones (in Carrier and Wei, arXiv:cond-mat/0403409), while its gaps are usually too narrow, and its spin splittings have had only one test against measurement (Sakano et al., arXiv:1205.3005)."}, "notes": ["The bands, and so the gap, were made self-consistent with spin–orbit coupling, with no atom moved.", "Coordinates of k are in the reciprocal axes of the conventional cell.", "The remaining notes are on the crystal's structure and ground state.", "Without spin–orbit coupling, the gap in r²SCAN+rVV10 of a halide of Tl or Pb is typically about 10% too narrow.", "With spin–orbit coupling a gap in r²SCAN+rVV10 is usually too narrow, so it needn't be nearer the real one than the gap without."], "values": {"r²SCAN_gap_without_the_coupling_eV": 7.16, "r²SCAN_gap_with_the_coupling_eV": 5.87, "valence_top_at": "A", "conduction_bottom_at": "near k = (0.5, 0.46, 0)", "valence_spin_splitting_meV": 0, "valence_spin_splitting_coefficient_α_eV_Å": "under 0.05", "conduction_spin_splitting_meV": 23, "conduction_spin_splitting_coefficient_α_eV_Å": 0.24}, "structure": {"cell": {"a": 5.4, "c": 7.199}, "sites": [["Pb", "1a", 0, 0, 0], ["P", "2g", 0, 0.5, 0.2695], ["F", "2g", 0, 0.5, 0.0336], ["F", "2g", 0, 0.5, 0.4855], ["F", "8l", 0.2105, 0.287, 0.2571]], "relaxed_in": "r²SCAN+rVV10", "starting_structure": "a calculated one, made by putting other elements into a structure from the Materials Project or the Crystallography Open Database and relaxing it with the learned potential PET-OMat"}, "ground_state": {"method": "r²SCAN+rVV10", "program": "dft", "energy_above_hull_meV_per_atom": 30, "magnetic_order": "none"}, "notes_on_the_results": {"notes": ["Without the coupling, the conduction edge at X has three levels within 1.26 eV. With it, the second pair of levels there lies 1.98 eV higher than the first, and the third 2.75 eV higher. The closest fit to one threefold level has a split-off energy of 2.18 eV. That doesn't count as a value, since levels so far apart may be unrelated, and fit by chance.", "Without the coupling, the valence edge isn't a threefold level that lies clear of the other bands, so it gets no split-off energy.", "Spins at the valence edge: the band's two branches lie within 1 meV of each other. Near A they have no splitting that is linear in k, or one with a coefficient under 0.05 eV Å. The fit gives about 0.022, which is too small to be resolved here.", "Spins at the conduction edge: the band's two branches lie 23 meV apart. The edge lies 0.049 Å⁻¹ from M, where time reversal makes them meet, and 5.8 meV lower than the band there. Near M they part by 2αk, with a linear coefficient α of 0.24 eV Å across [0 0 1] and next to nothing along it. The spins turn the opposite way to k as k goes round the point, in Dresselhaus's pattern. Their component along any one axis makes up at most 50% of their squared length, with each direction of k weighted by its splitting squared. Rashba's pattern makes up 0% of the spins' squared length, with the same weights."]}, "run_times": {"this_property": ["r²SCAN single point, 2 runs (15 atoms): 10 s (54 k-points) and 15 s (192 k-points) on 4 vCPUs (Intel Xeon).", "r²SCAN single point with band energies, 6 runs (15 atoms, 54 k-points): from 11 s (bands at 10 k-points) to 20 s (bands at 40 k-points) on 4 vCPUs (Intel Xeon), summing to 78 s.", "r²SCAN+SOC single point with band energies (15 atoms, 54 k-points, with a search for the band edges over many further k-points): 31 s on 16 vCPUs (Intel Xeon).", "Together these used 15 vCPU-minutes."]}}